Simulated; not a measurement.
{"formula": "BaYAu2", "space_group": "P4/mmm", "property": "Bader charges", "method": {"name": "r²SCAN, with Bader's analysis of the density", "program": "our DFT code", "known_error": "In our tests on over 100 crystals, our DFT code's and VASP's mean charges of an element differed by 0.01 e in the median, and by about 0.3 e at most, in perchlorates, where our DFT code's match a calculation with all the electrons."}, "notes": ["A Bader charge is not an oxidation state: in a salt it's usually smaller, and in an alloy it also counts how the atoms share the space.", "Our own script averages the atoms' charges, and gives any maximum of the density on a bond between two like atoms of a non-metal or metalloid to those atoms.", "Electrons between the atoms, as in an electride, count as an atom's unless the density has a maximum there.", "The values leave out spin–orbit coupling."], "structure": {"cell": {"a": 3.735, "c": 7.737}, "sites": [["Ba", "1a", 0, 0, 0], ["Y", "1b", 0, 0, 0.5], ["Au", "2h", 0.5, 0.5, 0.3035]], "relaxed_in": "r²SCAN", "starting_structure": "a calculated one from the Alexandria database"}, "values": {"mean_charges_e": {"Ba": 1.17, "Y": 1.75, "Au": -1.46}, "mean_basin_volumes_Å3": {"Ba": 27.4, "Y": 15.6, "Au": 32.5}}, "ground_state": {"method": "r²SCAN", "program": "our DFT code", "energy_above_hull_meV_per_atom": 62, "magnetic_order": "none"}, "run_times": {"this_property": ["Our DFT code, r²SCAN single point with Bader charges (4 atoms, 1,960 k-points): 21 s on 4 vCPUs (AMD EPYC)."]}}